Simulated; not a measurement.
{"formula": "MnSiF6", "space_group": "R-3", "property": "orbital make-up of the electronic states", "method": {"name": "r²SCAN+U (U = 1.7 eV on Mn), with Löwdin's projections of the states", "program": "our DFT code", "known_error": "In our tests on eleven compounds of Cr to Ni, VASP's U, which acts on other orbitals than our DFT code's, gave the d states 1 to 9 points more of the valence edge, in one made the lowest empty state another band's, and moved the d states' centre up by up to 0.4 eV and the anion's p down by up to 0.6 in the five where those were compared, while another choice of orbitals often changes a share by 10 to 60% of itself."}, "notes": ["Our DFT code projects the states on free atoms' orbitals, made orthogonal by Löwdin's method, and our own script averages over energy, so counts and shares are approximate.", "A shell's centre is the mean energy of the middle 80% of its filled states, over all its element's atoms, and its marks are the means around their 10% and 90% points. Its count includes its share of the bonds, so a formally empty shell has one too.", "What a shell has below the lowest energy that is counted, as in the 2s bands of N, O and F, is left out, so its count can be short.", "Energies are from the valence-band top, and states are counted down to −12 eV. A shell may have gaps between its marks, so its centre is a mean and needn't be a level. Weight in a distant band can pull a mark far out, and the centre too.", "The U lowers the filled states of the shell that it acts on and raises the empty ones, so these figures depend on its size.", "The shares of the highest filled and the lowest empty state are means over any states that are degenerate with them. Those within 0.3 eV can differ, since a flatter band nearby can outweigh that state.", "The remaining notes are on the crystal's structure and ground state.", "In our tests on five chlorides and bromides, the gap in r²SCAN with a U was up to 1.5 eV too narrow. We have tested no fluoride, whose gap may be several eV too narrow.", "r²SCAN+U can choose the wrong magnetic order, or give one to a crystal that really has none."], "caution": "Some of these results are doubtful; see the notes after them.", "structure": {"cell": {"a": 4.994, "c": 13.263}, "sites": [["Mn", "3a", 0, 0, 0], ["Si", "3b", 0, 0, 0.5], ["F", "18f", 0.0429, 0.4062, 0.2404]], "relaxed_in": "r²SCAN+U (U = 1.7 eV on Mn)", "starting_structure": "a calculated one, made by putting other elements into a structure from the Materials Project or the Crystallography Open Database and relaxing it with the learned potential PET-OMat"}, "values": {"filled_shells": {"Mn 3d": {"electrons_per_atom": 5.1, "centre_eV": -1.18, "lower_mark_eV": -4.5, "upper_mark_eV": 0.0}, "Si 3p": {"electrons_per_atom": 0.6, "centre_eV": -6.49, "lower_mark_eV": -6.9, "upper_mark_eV": -4.5}, "F 2p": {"electrons_per_atom": 5.7, "centre_eV": -4.22, "lower_mark_eV": -6.9, "upper_mark_eV": -2.5}}, "shares_within_0.3_eV_of_the_valence_band_top_percent": {"Mn 3d": 75, "F 2p": 22, "the rest": 3}, "shares_within_0.3_eV_of_the_conduction_band_bottom_percent": {"Mn 3d": 3, "F 2p": 3, "Si 3p": 1, "the rest": 93}, "shares_of_the_highest_filled_state_percent": {"Mn 3d": 75, "F 2p": 22, "the rest": 2}, "shares_of_the_lowest_empty_state_percent": {"F 2p": 2, "Mn 3d": 1, "the rest": 97}}, "ground_state": {"method": "r²SCAN+U", "program": "our DFT code", "energy_above_hull_meV_per_atom": 0, "magnetic_order": "antiferromagnetic", "kind_of_order_is_decided_in_this_method": false}, "notes_on_the_results": {"notes": ["The rest of the states lies in shells that aren't named, such as most elements' outer s, or in no orbital, as between the atoms. At the conduction-band bottom it is so large that the named shells are a poor description. Most metals' empty p shells aren't projected on, so their neighbours' counts and shares take in part of that weight.", "The remaining notes are on the crystal's structure and ground state.", "The magnetic order is undecided, since the lowest states are too close to rank with confidence.", "The gap depends on the order: in r²SCAN+U and on the same k-points, another state, with a net moment of 5.0 μB per formula unit, has a gap that is 0.37 eV narrower."]}, "run_times": {"this_property": ["Our DFT code, r²SCAN+U single point with density of states (16 atoms, 6×6×6 k-mesh, 13×13×13 k-mesh for the density of states, spin-polarised): 32 s on 16 vCPUs (AMD EPYC)."]}}